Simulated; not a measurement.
{"property": "migration barrier of a dopant or an impurity", "host": "TaN", "host_structure": "WC-type", "guest": "B", "defect": "interstitial B", "definition": "The highest point of the lowest path that was found on which the guest can travel without end in at least one direction, counted from the defect's lowest form (a form is a relaxed local minimum). As for diffusion in equilibrium, the path needn't pass through that form, though a guest that starts there has to get out of it first. The guest may take a host atom's site while that atom stays beside it (within 3.3 Å for the lowest form, unless the path has a lower one, and about 4.7 Å on the way). It leaves out the energy to form the defect, and any trapping at others.", "method": "Plane-wave PAW DFT in our DFT code, on the host's r²SCAN lattice, with the supercell fixed and all atoms free. Forms were relaxed from many starts and joined by climbing-image elastic bands, in r²SCAN at 420 eV, in 96 sites with 2×2×2 k-points. In all it took 21 relaxations and 28 bands in r²SCAN. r²SCAN's barrier is from single points on the deciding structures, at 520 eV with 5×5×4 k-points. It has no spin polarisation. There is no zero-point, thermal, spin–orbit or added dispersion term.", "known_errors": "r²SCAN missed 13 measured barriers of H, C, N and O in elemental metals by 0.18 eV on average (at worst 0.60 too high). No compound was checked. The search can miss a lower form or path. A second one, with other random starts and twice the effort, moved 3 of 97 barriers by over 0.1 eV. VASP, on the same structures, came within 0.02 eV of 18 r²SCAN barriers of closed-shell defects in hosts with a gap, on average, and 0.11 at worst.", "migration_barrier_eV": {"r2SCAN": 0.53}, "r2SCAN_barrier_is_for_travel": "within the (0 0 1) plane", "directions": {"about": "These are r²SCAN's as relaxed, and those by extent count from form A. Directions and planes are in the conventional cell, and stand for their equivalents, which together may span more dimensions than one path does. All but the lowest had a lighter search, and so are upper bounds.", "r2SCAN_barriers_by_extent_of_travel_eV": {"within the (0 0 1) plane": 0.52, "in all three dimensions": 2.64}}, "path": {"about": "Structures and energies here are r²SCAN's as relaxed, before the final single points, and energies count from form A. A letter stands for all of a form's copies by symmetry, and a hop may be taken either way. Up to five of the lowest forms are listed, with those on the path. Other atoms than those named may lie well off their sites.", "forms": {"A": {"r2SCAN_energy_eV": 0.0, "is": "B 0.7 Å from a site of N, with a displaced N atom 1.3 Å from it. Nearest to the guest are 1 N at 1.33 Å and 2 Ta at 2.07 Å."}, "B": {"r2SCAN_energy_eV": -0.06, "is": "B between the sites. Nearest to the guest are 3 N at 1.62 to 1.63 Å."}, "C": {"r2SCAN_energy_eV": 0.02, "is": "B 0.4 Å from a site of N, with a displaced N atom 1.3 Å from it. Nearest to the guest are 1 N at 1.31 Å and 2 Ta at 2.07 Å."}, "D": {"r2SCAN_energy_eV": 1.99, "is": "B on a site of N, with a displaced N atom 2.9 Å from it. Nearest to the guest are 6 Ta at 2.24 to 2.27 Å."}, "E": {"r2SCAN_energy_eV": 2.56, "is": "B between the sites. Nearest to the guest are 2 N at 1.59 Å and 2 Ta at 1.90 Å."}}, "hops": [{"hop": 1, "between": ["C", "B"], "largest_moves": "B by 1.5 Å", "r2SCAN_energies_along_it_eV": [0.02, 0.01, 0.2, 0.52, 0.25, -0.06], "is_the_highest": true}], "a_sequence_of_hops_that_repeats": [1, 1], "at_the_highest_saddle": "Nearest to the guest are 1 N at 1.51 Å and 1 N at 1.80 Å."}, "r2SCAN_as_relaxed_by_sites_in_the_supercell_eV": {"96": 0.58}, "structures": {"about": "The cells are the host's r²SCAN ones. The atoms are those within 4.5 Å of the guest, in Å from it, as r²SCAN relaxed them. The saddle needn't lie beside the lowest form.", "space_group": "P-6m2 (187)", "conventional_cell_ang": [[2.936, 0.0, 0.0], [-1.468, 2.543, 0.0], [0.0, 0.0, 2.885]], "supercell_ang": [[0.0, -10.171, 0.0], [-8.808, 5.085, 0.0], [0.0, 0.0, -11.538]], "lowest_form": ["B 0.00 0.00 0.00", "N 0.45 1.25 0.00", "Ta 0.44 -1.37 -1.49", "Ta 0.44 -1.37 1.49", "Ta -1.07 1.42 -1.48", "Ta -1.07 1.42 1.48", "N -1.07 -2.17 0.00", "N -2.53 0.54 0.00", "Ta 1.92 1.39 -1.46", "Ta 1.92 1.39 1.47", "N 1.88 -2.12 0.00", "N 0.43 0.50 -2.89", "N 0.43 0.50 2.89", "Ta -2.50 -1.20 -1.44", "Ta -2.50 -1.20 1.44", "N -1.11 3.12 0.00", "N 3.34 0.52 0.00", "N 1.95 3.13 0.00", "N -1.06 -2.07 -2.90", "N -1.06 -2.07 2.90", "Ta 3.34 -1.20 -1.44", "Ta 3.34 -1.20 1.44", "N -2.51 0.49 -2.88", "N -2.51 0.49 2.88", "N 1.92 -2.07 -2.92", "N 1.92 -2.07 2.92", "Ta -1.06 -3.78 1.45", "Ta -1.06 -3.78 -1.45", "Ta 0.42 3.91 -1.44", "Ta 0.42 3.91 1.44", "N -1.05 3.06 -2.90", "N -1.05 3.06 2.90", "Ta -3.98 1.35 -1.44", "Ta -3.98 1.35 1.44", "N 3.36 0.50 -2.89", "N -3.96 -2.04 0.00", "N 3.36 0.50 2.89", "Ta 1.91 -3.78 -1.45", "Ta 1.91 -3.78 1.45"], "highest_saddle": ["B 0.00 0.00 0.00", "N -1.15 0.98 0.00", "N 1.66 0.71 0.00", "N 0.33 -2.14 0.00", "Ta -1.19 -1.12 -1.43", "Ta -1.19 -1.12 1.43", "Ta 0.26 1.65 1.50", "Ta 0.26 1.65 -1.50", "Ta 1.72 -1.06 -1.44", "Ta 1.72 -1.06 1.44", "N -1.21 0.68 -2.88", "N -1.21 0.68 2.88", "N -2.65 -1.90 0.00", "N 0.27 3.27 0.00", "Ta -2.68 1.53 1.45", "Ta -2.68 1.53 -1.45", "N 1.72 0.67 -2.89", "N 1.72 0.67 2.89", "N 0.26 -1.89 -2.88", "N 0.26 -1.89 2.88", "N 3.18 -1.87 0.00", "Ta 3.19 1.52 1.45", "Ta 3.19 1.52 -1.45", "Ta 0.27 -3.63 -1.45", "Ta 0.27 -3.63 1.45", "N -4.12 0.67 0.00", "N -2.69 3.23 0.00", "N 0.26 3.25 2.92", "N 0.26 3.25 -2.92", "N -2.70 -1.89 -2.92", "N -2.70 -1.89 2.92", "Ta -4.13 -1.03 -1.44", "Ta -4.13 -1.03 1.44", "Ta -1.22 4.08 1.45", "Ta -1.22 4.08 -1.45"]}, "warnings_in_any_run_including_those_set_aside": {"cutoff_below_recommended": "The cutoff of 420 eV is below the recommended 500 eV.", "neb_end_point": "The last end point has a residual force of 0.0853 eV/Å, so the barrier from this end point is underestimated.", "barrier_in_doubt": "The path is highest at an end point, so it has no barrier, to the accuracy of force_tolerance.", "neb_electronic_states": "The barrier may be based on energies from two different electronic states.", "changed_orbitals": "An atom's p, d or f electrons moved to other orbitals or atoms between two SCF runs."}, "run_times": ["a stretch of the search, which is many r²SCAN relaxations and elastic bands, in our DFT code, 3 runs (97 atoms): 934 to 6,482 s each on 16 vCPUs (AMD EPYC).", "r²SCAN single point, at the higher cutoff and on the finer mesh, in our DFT code, 4 runs (97 atoms): 276 to 317 s each on 16 vCPUs (AMD EPYC)."]}